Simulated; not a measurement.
{"formula": "Ra2SrTi3O9", "space_group": "Cmm2", "property": "relaxed structure and formation energy", "method": {"name": "r²SCAN", "program": "dft", "known_error": "On oxides and halides in our tests, it missed measured formation enthalpies by 0.07 eV per atom and volumes by 1% on average."}, "notes": ["A learned potential took the relaxation's first steps, and DFT finished it. No distortion of lower symmetry was looked for, except any that an order of spins or orbitals brings, so the crystal may be unstable against one.", "The values with spin–orbit coupling rest on a further run, with no atom moved. All the others leave it out.", "The hull is built from a list of measured and predicted phases of these elements, in the same method. Most of those were relaxed by a learned potential and then loosely by DFT, which in a few left the potential's cell as it was.", "In our tests the cohesive energies of 22 transition metals missed by 0.4 eV per atom on average, and a compound carries its elements' errors in proportion.", "A label such as Ti1 counts that element's sites, in the structure's order.", "The formation energy is relative to bcc Ra, fcc Sr (ferromagnetic in r²SCAN, unlike the real metal; the moments lower that metal by about 8 meV per Sr atom), ω-Ti (lower in r²SCAN than its usual form) and O₂ molecules.", "Our list of phases has no other structure of this formula, so none was compared.", "Nearly all the compounds of Ra from which the hull is built are copies of like elements' compounds, so a missing competing phase is likelier than usual.", "Radium has no stable isotope, so this crystal is radioactive.", "The gap in r²SCAN is typically 20 to 30% too narrow, by our tests."], "structure": {"cell": {"a": 5.621, "b": 16.806, "c": 4.193}, "sites": [["Ra", "4e", 0, 0.3324, 0], ["Sr", "2a", 0, 0, 0.0282], ["Ti", "2b", 0, 0.5, 0.522], ["Ti", "4e", 0, 0.1634, 0.5229], ["O", "2b", 0, 0.5, 0.9516], ["O", "4c", 0.25, 0.25, 0.483], ["O", "4e", 0, 0.1598, 0.9532], ["O", "8f", 0.2462, 0.0811, 0.4691]], "relaxed_in": "r²SCAN", "before_relaxation": {"source": "a guess, made by putting other elements into another crystal's structure, with its cell estimated from like compounds, by learned potentials and a fit to DFT's volumes", "space_group": "Cmm2", "cell": {"a": 5.644, "b": 16.915, "c": 4.06}, "sites": [["Ra", "4e", 0, 0.3337, 0], ["Sr", "2a", 0, 0, 0.0107], ["Ti", "2b", 0, 0.5, 0.5132], ["Ti", "4e", 0, 0.1632, 0.5134], ["O", "2b", 0, 0.5, 0.9751], ["O", "4c", 0.25, 0.25, 0.4904], ["O", "4e", 0, 0.1618, 0.9764], ["O", "8f", 0.2458, 0.081, 0.4847]]}}, "values": {"formation_energy_eV_per_atom": -3.327, "energy_above_hull_meV_per_atom": 17, "cohesive_energy_eV_per_atom": 6.28, "band_gap_eV": 2.25, "gap_is_direct": false, "least_direct_gap_eV": 2.46, "density_g_per_cm3": 6.94, "volume_Å3_per_atom": 13.2, "magnetic_order": "none", "formation_energy_with_spin_orbit_eV_per_atom": -3.327, "band_gap_with_spin_orbit_eV": 2.25, "least_direct_gap_with_spin_orbit_eV": 2.42, "dimensions_of_bonding": 3, "is_polar": true, "nearest_neighbours_Å": {"Ti–O": 1.8, "Sr–O": 2.68, "Ra–O": 2.82}, "neighbours": {"Ra": "12 O at 2.82 to 3.02 Å [RaO₁₂ cuboctahedron]", "Sr": "12 O at 2.68 to 3.04 Å [SrO₁₂ cuboctahedron]", "Ti1 and Ti2": "6 O (5 at 1.80 to 2.03 and 1 at 2.39 Å) [TiO₆ octahedron, uneven bonds, angles 82 to 96°]", "O1": "2 Ti at 1.80 and 2.39 Å (180° apart), 2 Ra at 2.82 Å and 2 Sr at 2.83 Å", "O2": "2 Ti at 2.03 Å (171° apart) and 4 Ra (2 at 2.83 and 2 at 2.93 Å)", "O3": "2 Ti at 1.81 and 2.39 Å (177° apart), 1 Sr at 2.70 Å and 3 Ra (2 at 2.82 and 1 at 2.91 Å)", "O4": "2 Ti at 1.97 and 1.99 Å (167° apart), 2 Sr at 2.68 and 3.04 Å and 2 Ra at 2.83 and 3.02 Å"}, "shortest_distances_of_other_pairs_Å": {"Sr–Ti": 3.44, "Ra–Ti": 3.45, "Ti–Ti": 3.93, "Ra–Ra": 3.95, "Ra–Sr": 3.98}, "lowest_mixture_of_other_formulas": [{"formula": "RaTiO3", "space_group": "Amm2", "share_of_atoms": 0.667, "formation_energy_eV_per_atom": -3.29, "structure_is_by_analogy": true}, {"formula": "SrTiO3", "space_group": "I4/mcm", "share_of_atoms": 0.333, "formation_energy_eV_per_atom": -3.454, "structure_is_from": "the Materials Project"}], "energy_above_that_mixture_meV_per_atom": 17}, "notes_on_the_results": {"notes": ["Through its 12 O, Ra shares faces with 4 Ra, 2 Sr and 8 Ti, and corners with 7 Ra and 5 Sr. Through its 12 O, Sr shares faces with 4 Ra, 2 Sr and 8 Ti, and corners with 10 Ra and 2 Sr. Through its 6 O, Ti1 shares faces with 4 Ra and 4 Sr, and corners with 6 Ti (Ti–O–Ti 167 to 180°). Through its 6 O, Ti2 shares faces with 6 Ra and 2 Sr, and corners with 6 Ti (Ti–O–Ti 167 to 177°).", "The relaxed crystal is itself among the listed phases, one built by analogy with a form of Ba₂SrTi₃O₉.", "No moments survive from a start with parallel spins.", "The band gap is indirect, from the zone-boundary point k = (0, 1, 0.5) to Γ. The least direct gap lies at Γ. Here k is in the reciprocal axes of the conventional cell."]}, "run_times": {"relaxation_and_ground_state": ["The learned potential PET-MAD, first guess at the structure, which DFT may not use (15 atoms): 13 s on 4 vCPUs (AMD EPYC).", "r²SCAN single point, 3 runs (15 atoms): from 23 s (32 k-points) to 69 s (48 k-points, spin-polarised) on 4 vCPUs (Intel Xeon), summing to 2.6 min.", "r²SCAN relaxation (15 atoms, 48 k-points, 20 steps): 7.7 min on 4 vCPUs (Intel Xeon).", "r²SCAN single point with band energies (15 atoms, 48 k-points, bands at 78 k-points): 26 s on 16 vCPUs (Intel Xeon).", "r²SCAN single point with band energies (15 atoms, 48 k-points, bands at 19 k-points): 35 s on 4 vCPUs (Intel Xeon).", "r²SCAN+SOC single point with band energies (15 atoms, 32 k-points, bands at 11 k-points): 49 s on 16 vCPUs (Intel Xeon).", "Together these used 64 vCPU-minutes."]}}